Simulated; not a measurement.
{"formula": "AuSb2Se", "space_group": "Pmmm", "property": "plasma frequency and Fermi velocity", "method": {"name": "r²SCAN", "program": "The DFT code and BoltzTraP2 26.3.1", "known_error": "In our tests on 28 metals, its plasma frequencies missed the measured ones by 13% in the median and were mostly too high, most of all in the magnets Fe and FeSn, at 1.7 and 2.6 times the measured."}, "notes": ["BoltzTraP2 interpolated the bands from 910 irreducible k-points. The sums over the Fermi surface are at 300 K, without spin–orbit coupling. The plasma frequency is Drude's, unscreened. All electrons are taken to have one mean free path λ, which isn't calculated. Correlations that make electrons heavier are left out."], "structure": {"cell": {"a": 3.67, "b": 4.546, "c": 5.714}, "sites": [["Au", "1a", 0, 0, 0], ["Sb", "1c", 0, 0, 0.5], ["Sb", "1f", 0.5, 0.5, 0], ["Se", "1h", 0.5, 0.5, 0.5]], "relaxed_in": "r²SCAN", "starting_structure": "a calculated one from the Alexandria database"}, "values": {"plasma_frequency_eV": 7.7, "rms_fermi_velocity_1e5_m_per_s": 11.7, "resistivity_times_mean_free_path_1e-16_ohm_m2": 10.2, "lowest_plasma_frequency_eV": 7.45, "highest_plasma_frequency_eV": 7.99, "resistivity_times_mean_free_path_along_best_axis_1e-16_ohm_m2": 9.77, "resistivity_times_mean_free_path_along_worst_axis_1e-16_ohm_m2": 10.8}, "ground_state": {"method": "r²SCAN", "program": "dft", "energy_above_hull_meV_per_atom": 107, "magnetic_order": "none"}, "notes_on_the_results": {"notes": ["The plasma frequency is 7.99 eV along b, 7.64 along c and 7.45 along a, with a root mean square of 7.70. On their own k-mesh, these sums have 0.40 states per eV and atom at the Fermi level.", "The resistivity times λ is 9.77 × 10⁻¹⁶ Ω m² along b, 10.2 along c and 10.8 along a, with a harmonic mean of 10.2."]}, "run_times": {"this_property": ["r²SCAN single point with band energies, 4 runs (4 atoms, 480 k-points): from 8 s (bands at 140 k-points) to 17 s (bands at 320 k-points) on 4 vCPUs (Intel Xeon), summing to 49 s.", "r²SCAN single point with band energies (4 atoms, 480 k-points, bands at 910 k-points): 10 s on 16 vCPUs (Intel Xeon).", "BoltzTraP2, band interpolation and Boltzmann transport, 3 runs (4 atoms): from 8 s (3 bands, 140 irreducible k-points) to 11 s (4 bands, 350 irreducible k-points) on 4 vCPUs (Intel Xeon), summing to 29 s.", "Together these used 7.9 vCPU-minutes."]}}